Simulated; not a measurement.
{"formula": "C6H10Cl6N4Sn", "space_group": "P2_1/c", "property": "refractive index and optical absorption", "method": {"name": "r²SCAN+rVV10 by independent particles, moved to HSE06's gap, without excitons, local fields, phonons or spin–orbit coupling", "program": "dft", "known_error": "In our tests on three crystals of molecules or rare-gas atoms the refractive index was 6 to 9% too high, partly because their relaxed cells are denser than the measured ones."}, "notes": ["Local fields, which are strong in a molecule or a molecular ion, would lower the index most along its bonds, and can halve the birefringence.", "The onsets rest on HSE06's gap, which is too narrow in such crystals, and leave out excitons, which lower a real edge and so take back much of that error, or reverse it. In our two tests, that gap lay 0.3 and 0.4 eV above the measured edge of absorption.", "The remaining notes are on the crystal's structure and ground state.", "In a crystal of molecules, the gap in r²SCAN+rVV10 was typically 35 to 45% narrower than by G₀W₀ in our tests."], "structure": {"cell": {"a": 7.445, "b": 8.025, "c": 12.134, "beta": 98}, "sites": [["Sn", "2a", 0, 0, 0], ["C", "4e", 0.3768, 0.1611, 0.352], ["C", "4e", 0.4152, 0.6119, 0.8645], ["C", "4e", 0.4178, 0.04, 0.6258], ["N", "4e", 0.2914, 0.0158, 0.3514], ["N", "4e", 0.4463, 0.6291, 0.1342], ["H", "4e", 0.1544, 0.0034, 0.3362], ["H", "4e", 0.2838, 0.0933, 0.6118], ["H", "4e", 0.3137, 0.2175, 0.844], ["H", "4e", 0.3479, 0.718, 0.1238], ["H", "4e", 0.3739, 0.7404, 0.867], ["Cl", "4e", 0.0262, 0.699, 0.0213], ["Cl", "4e", 0.0973, 0.526, 0.3137], ["Cl", "4e", 0.3181, 0.0268, 0.0807]], "relaxed_in": "r²SCAN+rVV10", "starting_structure": "a measured one from the Crystallography Open Database"}, "values": {"refractive_index_at_long_wavelengths": 1.75, "electronic_permittivity": 3.08, "refractive_index_at_589_nm": 1.79, "refractive_index_at_589_nm_by_polarisation": {"along c": 1.68, "perpendicular to the bc plane": 1.83, "along b": 1.84}, "birefringence_at_long_wavelengths": 0.146, "birefringence_at_589_nm": 0.158, "abbe_number": 32, "onset_of_direct_absorption_at_1_per_μm_eV": 4.41, "onset_above_band_gap_eV": 0.53, "onset_of_direct_absorption_at_10_per_μm_eV": 4.77, "direct_absorption_at_589_nm_per_μm": 0, "efficiency_of_an_ideal_solar_cell_0.5_μm_thick_by_direct_absorption_percent": 0.0}, "ground_state": {"method": "r²SCAN+rVV10", "program": "dft", "energy_above_hull_meV_per_atom": 141, "magnetic_order": "none"}, "notes_on_the_results": {"notes": ["Every transition is moved up by 0.76 eV, which makes the least direct gap 3.89 eV, as in HSE06. That is also its band gap.", "The transition across r²SCAN+rVV10's least direct gap, at Γ, is forbidden or nearly so: its Kane energy 2|p|²/m is under 0.01 eV. The first transition at that point whose mean Kane energy is 1 eV or more lies 1.91 eV higher.", "Direct absorption that is under 1 per μm, but can still matter in a thick piece, begins at the least direct gap of 3.89 eV.", "Some polarisation reaches 1 per μm at 4.28 eV, and at 4.64 eV all of them do, a spread of 0.36 eV. The first polarisation lies at 39° from a and the last at 47° from a, 86° apart.", "Up to 11 eV, the mean ε₂, smoothed by 0.1 eV, has 5 peaks, of which the lowest in energy and the most prominent are 1.2 at 5.0 eV, 1.6 at 6.1 eV, 3.7 at 7.1 eV and 4.7 at 9.2 eV."]}, "run_times": {"this_property": ["HSE06 single point with band energies (54 atoms, 12 k-points, bands at 6 k-points): 18 s on 32 vCPUs (AMD EPYC).", "r²SCAN+rVV10 single point with independent-particle optics (54 atoms, 24 k-points, 12-point k-mesh for the optics, 266 bands, k·p interpolation between the k-points): 38 s on 16 vCPUs (AMD EPYC).", "r²SCAN+rVV10 single point with independent-particle optics (54 atoms, 24 k-points, 1 k-point for the optics, 83 empty bands): 19 s on 16 vCPUs (AMD EPYC).", "Together these used 25 vCPU-minutes."]}}